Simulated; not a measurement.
{"formula": "Ni12CuZn3", "space_group": "P4/mmm", "property": "magnetocrystalline anisotropy and orbital moments", "method": {"name": "r²SCAN with spin–orbit coupling, in the projected form, by second variation, summed by tetrahedra, without the spins' canting", "program": "dft", "known_error": "On 20 ferromagnetic metals in our tests, given their measured structures and orders, it had the measured easy direction for 16 and the anisotropy constant within a factor of two for 10, but another order can reverse its sign. r²SCAN has no unique form for spins that can tilt. On 60 random magnets with small cells, in the DFT code but with smearing, older PAW data and coarser k-meshes, the spin–orbit part in its multicollinear form, which we trust less, differed from the projected form's by a median of 21%, and had the other sign for 6."}, "notes": ["The anisotropy field is 2K/M, the magnetic hardness is √(K/μ₀M²), and the bound on the energy product is for a coercivity as large as that field.", "The anisotropy is for 0 K, and includes the dipolar energy. We haven't tested the orbital moments against measurements.", "An element's sites are numbered as they come in the structure.", "The remaining notes are on the crystal's structure and ground state.", "r²SCAN can give a metal moments that are too large, or that the real one lacks, and can choose the wrong order."], "structure": {"cell": {"a": 3.525, "c": 14.076}, "sites": [["Ni", "1a", 0, 0, 0], ["Ni", "1b", 0, 0, 0.5], ["Ni", "2g", 0, 0, 0.2486], ["Ni", "4i", 0, 0.5, 0.1229], ["Ni", "4i", 0, 0.5, 0.3742], ["Cu", "1c", 0.5, 0.5, 0], ["Zn", "1d", 0.5, 0.5, 0.5], ["Zn", "2h", 0.5, 0.5, 0.2487]], "relaxed_in": "r²SCAN", "starting_structure": "a calculated one from the Alexandria database"}, "values": {"anisotropy_constant_MJ_per_m3": 0.3, "anisotropy_energy_meV_per_magnetic_atom": 0.027, "easy_axis": "c", "direction_is_clear_of_the_k_point_error": true, "anisotropy_field_T": 1.8, "magnetic_hardness_parameter": 1.51, "bound_on_the_energy_product_kJ_per_m3": 32, "spin_magnetisation_T": 0.4, "orbital_moments_μB": {"spins along c": {"Ni1": 0.054, "Ni2": 0.041, "Ni3": 0.041, "Ni4": 0.039, "Ni5": 0.031, "Cu": 0.005}, "spins along a": {"Ni1": 0.04, "Ni2": 0.031, "Ni3": 0.032, "Ni4": 0.041, "Ni5": 0.035, "Cu": 0.005}}}, "ground_state": {"method": "r²SCAN", "program": "dft", "energy_above_hull_meV_per_atom": 31, "magnetic_order": "ferromagnetic"}, "notes_on_the_results": {"notes": ["Spin–orbit coupling is added to the collinear state by second variation. In r²SCAN the spin moments within atomic spheres are Ni1 0.61, Ni2 0.54, Ni3 0.54, Ni4 0.59, Ni5 0.52, Cu 0.06 μB.", "The easy axis is c. Spins at right angles to it, along a, cost 0.0270 meV per magnetic atom more, so K = 0.297 MJ/m³, to within about 0.032 from the k-points and how they are summed.", "In meV per magnetic atom, the energy along a less that along c is made of +0.0214 from spin–orbit coupling in second variation with smearing, +0.0057 from removing the smearing and −0.0001 from the dipolar fields between the atoms (without a sample's shape). Half the change in each element's spin–orbit energy is Ni +0.0232, Cu −0.0024, Zn −0.0002. That splits what two elements cause together equally between them, and would add up to the first part if second order were exact.", "Orbital moments are means over a site's atoms, projected on orthogonalised (Löwdin) atomic orbitals, in second variation, and positive where parallel to the atom's spin.", "The dipolar part is summed over the spin density of the run without spin–orbit coupling. It leaves out each atom's field on itself, taking an atom to be all the points that lie nearest to it.", "In its projected form, r²SCAN sees the spin density only along the direction that is being tested, so a tilt of the spins away from that direction has no exchange field. Symmetry lets the spins cant when they lie along some of these directions. The projected form leaves out the energy of that canting, which can exceed the whole anisotropy, and reverse its sign.", "The finest k-mesh has 2,904 points. The directions' energies are summed on it by tetrahedra, which have no smearing but converge more slowly with the k-mesh. The density, the spin and orbital moments and the elements' shares have a Gaussian smearing of 0.1 eV. The PAW data and the cutoff, of 528 eV, are the defaults of the DFT code."]}, "run_times": {"this_property": ["r²SCAN single point (16 atoms, 363 k-points, spin-polarised): 48 s on 8 vCPUs (Intel Xeon).", "NumPy and SciPy, dipolar sum over the spin density: 11 s on 8 vCPUs (Intel Xeon).", "r²SCAN single point with force-theorem magnetic anisotropy, continued from the converged state (16 atoms, 363 k-points, 2,904-point k-mesh for the non-self-consistent bands, spin-polarised): 11 min on 8 vCPUs (Intel Xeon).", "Together these used 99 vCPU-minutes."]}}